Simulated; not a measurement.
{"step": "MoO(Cp)* → Mo(Cp)* + O*", "abbreviations": {"Cp": "cyclopentadienyl, C5H5"}, "face": "Mo(110)", "about": "Part of a network of reactions for the thermal atomic layer deposition of Mo on itself. The slab was cut from the crystal at rev-vdW-DF2's lattice (a = 3.149 Å), and is 6.7 Å thick, with its lowest 50% of atoms held. In rev-vdW-DF2's tests of this slab with Cl, CO and an adatom, a finer k-mesh than the energies' moved an energy of adsorption by up to 0.03 eV (1.5%), a wider cell (where the site was the same) by 0.02 eV (0.8%), and more held layers by 0.02 eV (0.9%), where the percentages are of those energies' mean size. ", "method": "Plane-wave PAW DFT in our DFT code. rev-vdW-DF2 made the structures and vibrations, from starts that learned potentials proposed, and r²SCAN+rVV10, optB88-vdW and RPBE are single points on those structures. optB88-vdW is close kin to rev-vdW-DF2, so their agreement shows little, and RPBE has no dispersion, so it binds large fragments too weakly. A star marks what is adsorbed. Each fragment is alone in its cell on a clean face, where a film that grows is crowded and rough. Energies are electronic, with no zero-point energy unless they say so. The slab is Mo64, with its lowest 32 atoms held, in a cell of 1.12 nm² by 25 Å, with a dipole correction. Its k-mesh is 2×2 shifted for structures and 3×3 for energies, which are extrapolated from a Gaussian smearing of 0.2 eV. Each energy had a search for lower electronic states. rev-vdW-DF2's also tested for a magnet, and the other methods have spin only where it found one. Wavenumbers are with the slab held still, so by the reduced mass the stretch of a bond to one of its atoms is too low, by up to about half where that atom is much the lighter. Reactants and products are each at their lowest found, and apart, from runs that aren't among those timed here. Atoms count as bonded within 1.22 times the sum of their covalent radii plus 0.1 Å, and hollows of different stacking aren't told apart.", "search": "The learned potential PET-MAD began 18 scans and 40 guesses with the bonds half made, and refined the lowest, which it also tried at 24 other places. Another learned potential climbed from 32 copies of the lowest tops. DFT tried 4 of the lowest paths, and a lower one may exist. Moves between sites and conformers are taken to be faster than the step. One calculator jumped between all these structures, which is the likely cause of any warning on its trajectory's energy.", "known_errors": ["Against 15 barriers of small molecules on Ru, Rh, Ir and NiAl, derived from measurements (three are those of functionals that match molecular beams, one of them RPBE), the mean absolute error was 0.41 eV (46% of the mean size) in rev-vdW-DF2, 0.50 (55%) in r²SCAN+rVV10, 0.35 (39%) in optB88-vdW and 0.16 (18%) in RPBE. On average rev-vdW-DF2 put the 7 from the gas 0.56 eV (77%) too low, the 5 splittings on the surface 0.29 eV (31%) too low and the 3 recombinations 0.28 eV (22%) too high. In rev-vdW-DF2, 29 differences between them of over 0.2 eV (0.87 on average) were 58% off, and 86% had the right sign. So rev-vdW-DF2 missed our pass mark (0.2 eV and 25%, with differences under 50% off and 85% right in sign). RPBE met it. Trends between faces are barely tested. No measured case had a halogen, a precursor or a large ligand, or was on Mo or a silicide.", "In all 26 whole reactions that were checked against tabulated enthalpies (of metal halides, carbonyls and RuO₄), all four methods put the way from the gaseous precursor to the film too far uphill, by a mean 1.6 to 1.9 eV a molecule (47% to 57% of the mean size). Their spread doesn't show this error, and how it's shared among the steps is unknown.", "A random 162 steps were searched again on PET-MAD alone, about three times as hard and from another seed. In rev-vdW-DF2 its top was over 0.1 eV lower (about 14% of a typical barrier) in 24, and that much higher in 11. Only 10 of the lower ones were converged saddles that lead to the products, and those were at most 0.5 eV lower.", "As a test of the program alone, VASP made r²SCAN+rVV10 single points on the same structures for 1099 steps of smaller fragments without spin. Its barriers differed from our DFT code's by a mean 0.004 eV (0.6% of their mean size), and by at most 0.03."], "outcome": "The top is a saddle that was converged on DFT's forces, with a negative curvature along its mode. DFT relaxations from its two sides gave the structures before and after it. Those could stop at 0.05 eV/Å, so either may be a shelf and no true minimum.", "top_above_the_reactants_eV": {"rev-vdW-DF2": 0.54, "r²SCAN+rVV10": 0.56, "optB88-vdW": 0.6, "RPBE": 0.68, "range": "0.14 eV, 24% of their mean size (0.06 eV without RPBE)"}, "reaction_energy_eV": {"rev-vdW-DF2": -0.11, "r²SCAN+rVV10": -0.08, "optB88-vdW": -0.06, "RPBE": -0.06, "range": "0.05 eV, of values near zero (0.05 eV without RPBE)", "signs": "agree"}, "rates": {"about": "By transition-state theory, at kT/h over the highest in free energy of the top and the two sides, with no tunnelling, diffusion or count of equivalent paths. Where two fragments meet, a constant is per site, and is to be multiplied by both coverages. The adsorbate's atoms vibrate harmonically on a rigid slab, with imaginary modes and those under 50 cm⁻¹ raised to that, which understates the entropy of what is loosely bound.", "°C": [200, 300, 400], "forward": {"rev-vdW-DF2_zero_point_change_to_the_top_eV": -0.03, "rev-vdW-DF2_prefactor_over_the_top_at_300_°C_per_s": "2.8e+12", "log10_rate_constant_per_s": {"rev-vdW-DF2": [7.0, 7.9, 8.6], "r²SCAN+rVV10": [6.8, 7.8, 8.5], "optB88-vdW": [6.4, 7.4, 8.2], "RPBE": [5.5, 6.7, 7.6], "range": [1.5, 1.2, 1.0], "range_without_RPBE": [0.6, 0.5, 0.4]}}, "backward": {"rev-vdW-DF2_zero_point_change_to_the_top_eV": -0.01, "rev-vdW-DF2_prefactor_over_the_top_at_300_°C_per_s": "2.1e+12", "log10_rate_constant_per_s": {"rev-vdW-DF2": [5.6, 6.8, 7.6], "r²SCAN+rVV10": [5.7, 6.9, 7.7], "optB88-vdW": [5.4, 6.7, 7.5], "RPBE": [4.6, 5.9, 6.9], "range": [1.1, 1.0, 0.8], "range_without_RPBE": [0.3, 0.2, 0.2]}}}, "in_rev-vdW-DF2": {"apart": {"MoO(Cp)*": "Mo to 4 Mo; C to 1 Mo (×2); C to 3 Mo; H to 1 Mo; O to 3 Mo", "Mo(Cp)*": "Mo to 4 Mo; C to 1 Mo; C to 2 Mo (×4)", "O*": "O to 3 Mo"}, "along_the_path": {"before": {"eV_against_the_top_on_the_structures_mesh": -0.16, "parting_Mo1–O12_Å": 2.14, "bonded": "Mo to 4 Mo; C to 2 Mo (×2); C to 1 Mo (×2); C to 3 Mo; O to 3 Mo"}, "top": {"eV_against_the_top_on_the_structures_mesh": 0.0, "parting_Mo1–O12_Å": 2.7, "bonded": "Mo to 4 Mo; C to 2 Mo (×4); C to 1 Mo; O to 3 Mo"}, "after": {"eV_against_the_top_on_the_structures_mesh": -0.05, "parting_Mo1–O12_Å": 3.13, "bonded": "Mo to 4 Mo; C to 1 Mo (×2); C to 2 Mo (×3); O to 3 Mo"}}, "at_the_top": {"bonds_to_the_slab_Å": {"Mo1–Mo(s)": [2.34, 2.55, 2.59, 3.26], "C2–Mo(s)": [2.45, 2.48], "C4–Mo(s)": [2.29, 2.53], "C6–Mo(s)": [2.37, 2.56], "C8–Mo(s)": [2.25], "C10–Mo(s)": [2.43, 2.52], "O12–Mo(s)": [2.06, 2.11, 2.11]}, "own_bonds_Å": {"Mo1–C2": 2.37, "Mo1–H3": 2.14, "C2–C4": 1.54, "C4–C6": 1.49, "C6–C8": 1.44, "C2–C10": 1.51, "C8–C10": 1.43}, "bader_charge_e": -1.98, "bader_charges_e": {"Mo1": 0.26, "C2": -0.37, "C4": -0.28, "C6": -0.25, "C8": -0.16, "C10": -0.25, "O12": -1.12}, "work_function_eV": {"clean": 4.84, "with_it": 3.94}, "d_band_centre_of_the_bonded_atoms_when_clean_eV": -0.21, "largest_move_of_a_slab_atom_Å": 0.18, "wavenumbers_cm-1": "51i 114 130 186 199 227 259 265 282 322 340 436 476 537 678 698 712 761 790 851 857 887 942 991 1004 1031 1069 1195 1242 1307 1318 2581 3011 3022 3060 3116", "structure_Å": "Mo1 0.00 0.00 1.85; C2 0.70 -2.24 2.13; H3 0.70 -1.61 3.07; C4 2.03 -3.01 2.06; H5 2.85 -2.65 2.69; C6 1.67 -4.45 2.15; H7 2.36 -5.21 2.55; C8 0.25 -4.59 2.35; H9 -0.23 -5.45 2.81; C10 -0.37 -3.31 2.17; H11 -1.36 -3.10 2.57; O12 -1.26 2.33 1.34; Mo(s) 1.98 -1.88 0.07; Mo(s) 1.19 0.71 -0.04; Mo(s) -0.76 -1.82 0.17; Mo(s) -1.72 0.69 0.10; Mo(s) 2.89 -4.39 0.11; Mo(s) 0.14 -4.50 0.10; Mo(s) 0.14 3.22 0.10; Mo(s) -2.65 3.24 0.03"}}, "notes_on_the_results": {"doubts": ["Mo(Cp)* has a ring that lies on the slab, and holds its Mo by only one carbon, so it's well on the way to splitting."]}, "run_times": ["a search for a fragment's poses with the learned potential PET-MAD (76 atoms): 508 s on 16 vCPUs (AMD EPYC).", "a search for a step's saddles with the learned potential PET-MAD (76 atoms): 779 s on 16 vCPUs (AMD EPYC).", "rev-vdW-DF2 search for a saddle and its ends in our DFT code, with the learned potential PET-MAD choosing the steps, 2 runs (76 atoms): 549 to 1,455 s each on 16 vCPUs (AMD EPYC).", "rev-vdW-DF2 relaxation of a slab in our DFT code (64 atoms): 29 s on 16 vCPUs (AMD EPYC).", "rev-vdW-DF2 single point on a slab in our DFT code, with a search for lower electronic states, 3 runs (64 to 76 atoms): 20 to 419 s each on 16 vCPUs (AMD EPYC).", "r²SCAN+rVV10 single point on a slab in our DFT code, with a search for lower electronic states, 2 runs (64 to 76 atoms): 166 to 190 s each on 16 vCPUs (AMD EPYC).", "optB88-vdW single point on a slab in our DFT code, with a search for lower electronic states, 2 runs (64 to 76 atoms): 41 to 77 s each on 16 vCPUs (AMD EPYC).", "RPBE single point on a slab in our DFT code, with a search for lower electronic states, 2 runs (64 to 76 atoms): 45 to 62 s each on 16 vCPUs (AMD EPYC).", "searches for saddles and their ends with a learned potential, and not DFT (76 atoms): 16 s on one shared H100.", "rev-vdW-DF2 force constants of an adsorbate by finite differences in our DFT code, 2 runs (76 atoms): 674 to 749 s each on 16 vCPUs (AMD EPYC)."]}